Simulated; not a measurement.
{"formula": "Li2VO(SO4)2", "space_group": "I4cm", "property": "effective masses", "method": {"name": "r²SCAN+U without spin–orbit coupling or phonons, as the bare bands' conductivity masses, averaged over each edge's carriers at 300 K", "program": "The DFT code and BoltzTraP2 26.3.1"}, "notes": ["A carrier's mass is the harmonic mean over directions.", "The distance to the next band is the least at one k-point, among the states within 0.1 eV of the edge.", "The moments are held in their order, which a real crystal may have lost at 300 K. Another order, even of nearly the same energy, can halve or double a heavy mass.", "Values are capped at 50 mₑ. A heavier mass is only rough, and the interpolation's noise can make it far too light.", "These masses can depend strongly on the U, and with the same U two codes differed by a quarter in one of our tests. Real carriers in such a crystal may hop as small polarons, which are left out.", "Coordinates of k are in the reciprocal axes of the conventional cell.", "The remaining notes are on the crystal's structure and ground state.", "r²SCAN+U can choose the wrong magnetic order, or give one to a crystal that really has none.", "A U can give moments to a compound with one d electron that really has none, as it does the metal SrVO₃, and VO₂, whose ions really pair."], "caution": "Some of these results are doubtful; see the notes after them.", "structure": {"cell": {"a": 8.809, "c": 8.732}, "sites": [["Li", "8c", 0.1116, 0.6116, 0], ["V", "4a", 0, 0, 0.1669], ["S", "8c", 0.1953, 0.6953, 0.6426], ["O", "4a", 0, 0, 0.3476], ["O", "8c", 0.1104, 0.6104, 0.5274], ["O", "8c", 0.1552, 0.6552, 0.7969], ["O", "16d", 0.1366, 0.1755, 0.6142]], "relaxed_in": "r²SCAN+U (U = 1 eV on V)", "starting_structure": "a calculated one from the Materials Cloud three-dimensional crystals database, as copied in the data set Massive Atomic Diversity"}, "values": {"electron_mass_mₑ": 8.9, "electron_masses_by_direction_mₑ": {"in the ab plane": 10, "along c": 7.2}, "electron_density_of_states_mass_mₑ": 15, "effective_density_of_conduction_states_at_300_K_per_cm3": 1.5e+21, "conduction_bottom_at": "zone-boundary point k = (0.5, 0.5, 0)", "distance_to_the_next_conduction_band_of_its_spin_eV": 0.0, "hole_mass_mₑ": "over 50", "hole_masses_by_direction_mₑ": {"in the ab plane": "over 50", "along c": "over 50"}, "hole_density_of_states_mass_mₑ": 35, "effective_density_of_valence_states_at_300_K_per_cm3": 5.3e+21, "valence_top_at": "zone-boundary point k = (0.5, 0, 0.5)", "distance_to_the_next_valence_band_of_its_spin_eV": 1.05}, "ground_state": {"method": "r²SCAN+U", "program": "dft", "energy_above_hull_meV_per_atom": 1, "magnetic_order": "antiferromagnetic"}, "notes_on_the_results": {"notes": ["The valence band comes within 0.02 eV of its top at the zone-boundary point k = (0.5, 0.5, 0) too.", "Holes, whose edge lies at the zone-boundary point k = (0.5, 0, 0.5): 1100 mₑ in the ab plane and 28000 along c, with a harmonic mean of 1600. Their band comes within 0.02 eV of that edge at the zone-boundary point k = (0.5, 0.5, 0), where the gap counts as direct. Their density-of-states mass, with all bands and valleys, is 35.4 mₑ. At the edge's own wavevector, the next band of its spin lies 1.13 eV lower. Among the states within 0.1 eV of the edge, that vertical distance falls to about 1.05 eV.", "HSE06 puts the conduction bottom at zone-boundary point k = (1, 0, 0), so the electrons' masses may differ from these.", "HSE06 puts the valence top at zone-boundary point k = (1, 0, 0), so the holes' masses may differ from these."], "on_the_method": {"known_error": "We have no test on magnets or on bands as narrow as its electrons' and holes', whose masses depend strongly on the functional and the U, and whose real carriers often hop as small polarons."}}, "run_times": {"this_property": ["r²SCAN+U single point with band energies, 6 runs (28 atoms, 5×5×5 k-mesh, spin-polarised): from 14 s (bands at 1 k-point) to 1.8 min (bands at 320 k-points) on 16 vCPUs (AMD EPYC), summing to 5.5 min.", "BoltzTraP2, band interpolation and Boltzmann transport (28 atoms, 6 bands, 198 irreducible k-points): 4 s on 4 vCPUs (AMD EPYC).", "Together these used 89 vCPU-minutes."]}}